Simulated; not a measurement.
{"property": "hyperfine couplings of a paramagnetic defect, as ESR and ENDOR would see them", "host": "α-quartz SiO₂", "formula": "SiO2", "defect": "As on a site of Si next to a vacancy of O", "symbol": "As_Si–v_O", "charge": 0, "spin_S": "1/2", "method": "Every coupling is calculated by DFT, and not measured, in the plane-wave PAW program VASP 6.6.1 (a patched build), with the tensors as in Szász, Hornos, Marsman and Gali (Phys. Rev. B 88, 075202). Each is under its method's name: the screened hybrid HSE06; DD-PBE0, an unscreened hybrid with a share of 1/ε∞ = 0.417 of exact exchange (with ε∞ from r²SCAN in our DFT code); the meta-GGA r²SCAN; or the GGA PBEsol. With less exact exchange a trapped carrier tends to spread further. The cell has 144 sites, on r²SCAN's lattice from our DFT code, with the Γ point alone, a cutoff of 400 eV and the PAW files As_GW, O and Si_GW. The starting structure and the spin came from an earlier search over sites, shapes and spins, in r²SCAN and HSE06 in our DFT code. HSE06 relaxed it at that spin, aiming at forces under 0.05 eV/Å. Each method was then made self-consistent at that one structure and spin, from HSE06's orbitals. The contact term includes VASP's perturbative term for the core's polarisation at O, which VASP finds with a GGA's potential in every method. It leaves out the frozen core's polarisation at As and Si. The calculation is scalar-relativistic, with no spin–orbit coupling, and so has no g shift and no orbital term. It has no vibrations either. Nuclear spins, moments and abundances are from EasySpin's table, after Stone (IAEA INDC(NDS)-0658 and 0650).", "lab_check": "For nuclei other than transition-metal guests' own, the method passed its check against 73 measured couplings of 45 centres: HSE06's median error in a coupling's size was 7%, with 65 within 30%. DD-PBE0's was 7%, r²SCAN's 10% and PBEsol's 19%. HSE06's median error in 16 measured quadrupole couplings' sizes was 8%, and 58 of 71 centres had the point group of their source's model. Signs weren't checked, and many of the measured values were read from abstracts or from others' tables. Another 8 measured centres have no finished calculation.", "known_error": "In tests in HSE06 on a few centres, the largest coupling of the atom with the most spin changed by up to 7% in a cell twice as large (5 centres, in SiC, AlN, Si₃N₄ and HfO₂), by up to 3% with a higher cutoff and finer grids (9 centres), and by under 1% when relaxed further (10). In the first two of those tests, weaker couplings changed by up to 11% and 6%. All of those were at the Γ point. For five more centres in smaller cells of InGaZnO₄, In₂O₃ and ZnO, three of them at a mean-value point, the higher cutoff and finer grids changed none by over 4%. In narrower gaps the spin reaches further, and the errors are larger: for Se⁺ in Si, in PBEsol, 512 sites on a mesh changed the nearest Si's coupling by about 20%, and a weaker one by over a factor of two. Each PAW file was tested on a few small radicals or free ions, against all-electron X2C in PySCF in the same functional, with the coupling's operator by our own code. Each isotope below has VASP's error in a for the worst test with s-like spin, and for the worst with pure p or d spin, whose a comes from polarisation alone, where there was such a test. Those errors are percentages of the all-electron HSE06 value, and a positive one lies on the side away from zero. With p or d spin, much of r²SCAN's and PBEsol's difference from HSE06 in a is this error in the core's treatment, so b and the atoms' spins compare the functionals more fairly. The field gradients weren't tested in that way. Quadrupole couplings of B, Zn, Ga, Ge and In may be somewhat off. Searching 61 defects again, with three times the random moves, found a lower state at 7 of their 183 stable charges (4%).", "definitions": "Couplings are for H = S·A·I, with the state's whole spin S, and include the sign of the isotope's magnetic moment. The isotropic part a is the contact term. The axial part b is half of the dipolar principal value of largest size, so an axial tensor has a + 2b along its axis and a − b across it. At g = 2, 28.0 MHz splits a line by 1 mT. Vzz is the electric field gradient's principal value of largest size, and η is |Vxx − Vyy|/|Vzz|. In the methods other than HSE06, b and Vzz are from the principal values whose axes lie nearest to HSE06's. An atom's spin is the net spin, in electrons, of all the space that is nearer to it than to any other atom, so a vacancy's is shared among its neighbours. The parts by angular momentum are those within its PAW sphere, which misses much of a diffuse orbital and can take in some of a neighbour's. Places are in Å from the defect's middle. They and the axes are in the Cartesian frame of the primitive cell below. A small v is a vacancy.", "structure_in_HSE06": {"in_words": "One As lies 0.36 Å from a 4-fold site of Si, with 3 O at 1.77 to 1.78 Å. A 2-fold site of O is empty, 1.33 Å from the As.", "atoms_as_element_x_y_z_spin": ["As 0.30 -0.52 0.28 0.17", "Si -1.38 1.08 -1.51 0.52", "O 0.24 -1.87 -0.88 0.01", "O 1.91 -0.95 0.90 0.07", "O -0.71 -1.31 1.52 0.01"]}, "spin_on_all_atoms_by_element": {"HSE06": {"As": 0.17, "O": 0.29, "Si": 0.54}, "DD-PBE0": {"As": 0.17, "O": 0.28, "Si": 0.55}, "r²SCAN": {"As": 0.17, "O": 0.29, "Si": 0.54}, "PBEsol": {"As": 0.18, "O": 0.32, "Si": 0.51}}, "isotopes": {"⁷⁵As": {"I": "3/2", "γ/2π_MHz/T": 7.315, "Q_barn": 0.314, "natural_abundance_percent": 100.0, "tests_on_radicals": {"with s-like spin": {"all_electron_a_in_HSE06_MHz": 1127, "VASP's_error_percent": {"HSE06": 2, "r²SCAN": -3, "PBEsol": 3}}, "with pure p spin": {"all_electron_a_in_HSE06_MHz": -25.0, "VASP's_error_percent": {"HSE06": 43, "r²SCAN": 218, "PBEsol": -30}}, "VASP's_error_in_b_in_HSE06_percent": 1}}, "²⁹Si": {"I": "1/2", "γ/2π_MHz/T": -8.465, "natural_abundance_percent": 4.6832, "tests_on_radicals": {"with s-like spin": {"all_electron_a_in_HSE06_MHz": -416, "VASP's_error_percent": {"HSE06": 1, "r²SCAN": -5, "PBEsol": 2}}, "with pure p spin": {"all_electron_a_in_HSE06_MHz": -145, "VASP's_error_percent": {"HSE06": 3, "r²SCAN": -15, "PBEsol": 8}}, "VASP's_error_in_b_in_HSE06_percent": -1}}, "¹⁷O": {"I": "5/2", "γ/2π_MHz/T": -5.774, "Q_barn": -0.0256, "natural_abundance_percent": 0.038, "tests_on_radicals": {"with s-like spin": {"all_electron_a_in_HSE06_MHz": -275, "VASP's_error_percent": {"HSE06": 3, "r²SCAN": 15, "PBEsol": 6}}, "with pure p spin": {"all_electron_a_in_HSE06_MHz": -58.8, "VASP's_error_percent": {"HSE06": 5, "r²SCAN": 69, "PBEsol": 19}}, "VASP's_error_in_b_in_HSE06_percent": 2}}}, "about_the_shells": "No symmetry was imposed on the runs. The approximate point group has those of the crystal's operations that keep the nearby atoms within 0.07 Å (0.2 Å in a flexible network, if its bonds match), and the main spins and their couplings within 15%, in HSE06 or on a mesh if one was run. Spins and tensors are averaged over it, since the supercell and its k-point often have less symmetry than the defect. Where they split like nuclei by more than that, the group found is too low. A shell is the nuclei of one element that lie about as far from the defect's middle and whose principal values match within about 5% of the largest, by symmetry or by chance. Its values are their mean, and its place, neighbours and axis are those of one of them. Only the defect's own atoms, those with the most spin and the most strongly coupled are given, and none that lies nearly as close to the defect's image in the next cell. The values are for one frozen structure, whose spin can be gathered on fewer atoms than ESR finds. A real centre that hops or tunnels between like distortions shows their average, and one on another of the host's sites may differ.", "approximate_point_group": "C1", "shells": [{"nucleus": "⁷⁵As", "count": 1, "role": "the defect's own", "place_Å": "0.30 -0.52 0.28", "from_the_nearest_atom_with_the_most_spin_Å": 2.93, "neighbours": "3 O at 1.77 to 1.78 Å", "spin_on_each_atom": {"HSE06": 0.17, "DD-PBE0": 0.167, "r²SCAN": 0.168, "PBEsol": 0.178}, "spin_in_its_sphere_in_HSE06": {"s": 0.067, "p": 0.024, "d": 0.01}, "isotropic_a_MHz": {"HSE06": 1700, "DD-PBE0": 1714, "r²SCAN": 1687, "PBEsol": 1688}, "axial_b_MHz": {"HSE06": 43.4, "DD-PBE0": 49.5, "r²SCAN": 43.7, "PBEsol": 33.4}, "principal_values_in_HSE06_MHz": [1787, 1684, 1630], "axis_of_b_in_HSE06": "0.45 0.84 0.31", "quadrupole_coupling_eQVzz/h_MHz": {"HSE06": -172, "DD-PBE0": -186, "r²SCAN": -163, "PBEsol": -147}, "η_in_HSE06": 0.17}, {"nucleus": "²⁹Si", "count": 1, "role": "the one with the most spin in HSE06", "place_Å": "-1.38 1.08 -1.51", "neighbours": "3 O at 1.62 to 1.63 Å", "spin_on_each_atom": {"HSE06": 0.518, "DD-PBE0": 0.532, "r²SCAN": 0.518, "PBEsol": 0.482}, "spin_in_its_sphere_in_HSE06": {"s": 0.108, "p": 0.137, "d": 0.019}, "isotropic_a_MHz": {"HSE06": -1004, "DD-PBE0": -1029, "r²SCAN": -1019, "PBEsol": -955}, "axial_b_MHz": {"HSE06": -48.7, "DD-PBE0": -51.0, "r²SCAN": -48.5, "PBEsol": -43.6}, "principal_values_in_HSE06_MHz": [-1102, -956, -955], "axis_of_b_in_HSE06": "0.50 -0.53 0.68"}, {"nucleus": "¹⁷O", "count": 1, "place_Å": "1.91 -0.95 0.90", "from_the_nearest_atom_with_the_most_spin_Å": 4.56, "neighbours": "1 Si at 1.60 Å and 1 As at 1.78 Å", "spin_on_each_atom": {"HSE06": 0.074, "DD-PBE0": 0.074, "r²SCAN": 0.078, "PBEsol": 0.077}, "spin_in_its_sphere_in_HSE06": {"s": 0.011, "p": 0.057}, "isotropic_a_MHz": {"HSE06": -95.3, "DD-PBE0": -98.2, "r²SCAN": -102, "PBEsol": -92.9}, "core's_part_of_a_in_HSE06_MHz": 8.26, "axial_b_MHz": {"HSE06": -11.9, "DD-PBE0": -12.0, "r²SCAN": -12.6, "PBEsol": -11.8}, "principal_values_in_HSE06_MHz": [-119, -83.5, -83.3], "axis_of_b_in_HSE06": "0.78 -0.61 0.15", "quadrupole_coupling_eQVzz/h_MHz": {"HSE06": -6.68, "DD-PBE0": -6.85, "r²SCAN": -6.46, "PBEsol": -6.26}, "η_in_HSE06": 0.33}, {"nucleus": "¹⁷O", "count": 1, "place_Å": "-2.39 0.09 -2.30", "from_the_nearest_atom_with_the_most_spin_Å": 1.62, "neighbours": "2 Si at 1.62 Å", "spin_on_each_atom": {"HSE06": 0.069, "DD-PBE0": 0.068, "r²SCAN": 0.069, "PBEsol": 0.071}, "spin_in_its_sphere_in_HSE06": {"s": 0.007, "p": 0.049}, "isotropic_a_MHz": {"HSE06": -61.4, "DD-PBE0": -63.4, "r²SCAN": -64.8, "PBEsol": -59.2}, "core's_part_of_a_in_HSE06_MHz": 7.88, "axial_b_MHz": {"HSE06": -11.1, "DD-PBE0": -11.1, "r²SCAN": -11.3, "PBEsol": -10.9}, "principal_values_in_HSE06_MHz": [-83.6, -50.8, -49.7], "axis_of_b_in_HSE06": "0.71 -0.07 0.70", "quadrupole_coupling_eQVzz/h_MHz": {"HSE06": -4.96, "DD-PBE0": -5.05, "r²SCAN": -4.7, "PBEsol": -4.68}, "η_in_HSE06": 0.29}, {"nucleus": "¹⁷O", "count": 1, "place_Å": "-0.32 1.74 -2.55", "from_the_nearest_atom_with_the_most_spin_Å": 1.63, "neighbours": "2 Si at 1.62 to 1.63 Å", "spin_on_each_atom": {"HSE06": 0.04, "DD-PBE0": 0.04, "r²SCAN": 0.039, "PBEsol": 0.041}, "spin_in_its_sphere_in_HSE06": {"s": 0.008, "p": 0.024}, "isotropic_a_MHz": {"HSE06": -71.4, "DD-PBE0": -71.5, "r²SCAN": -73.3, "PBEsol": -72.0}, "core's_part_of_a_in_HSE06_MHz": 2.95, "axial_b_MHz": {"HSE06": -5.76, "DD-PBE0": -5.77, "r²SCAN": -5.74, "PBEsol": -5.56}, "principal_values_in_HSE06_MHz": [-82.9, -66.1, -65.2], "axis_of_b_in_HSE06": "-0.06 -0.51 0.86", "quadrupole_coupling_eQVzz/h_MHz": {"HSE06": -5.54, "DD-PBE0": -5.63, "r²SCAN": -5.3, "PBEsol": -5.26}, "η_in_HSE06": 0.11}, {"nucleus": "¹⁷O", "count": 1, "place_Å": "-2.25 2.25 -0.80", "from_the_nearest_atom_with_the_most_spin_Å": 1.62, "neighbours": "2 Si at 1.62 Å", "spin_on_each_atom": {"HSE06": 0.057, "DD-PBE0": 0.056, "r²SCAN": 0.056, "PBEsol": 0.058}, "spin_in_its_sphere_in_HSE06": {"s": 0.006, "p": 0.039}, "isotropic_a_MHz": {"HSE06": -51.1, "DD-PBE0": -52.2, "r²SCAN": -54.3, "PBEsol": -50.3}, "core's_part_of_a_in_HSE06_MHz": 6.33, "axial_b_MHz": {"HSE06": -9.16, "DD-PBE0": -9.18, "r²SCAN": -9.18, "PBEsol": -8.87}, "principal_values_in_HSE06_MHz": [-69.4, -42.5, -41.5], "axis_of_b_in_HSE06": "-0.62 0.75 -0.24", "quadrupole_coupling_eQVzz/h_MHz": {"HSE06": -5.23, "DD-PBE0": -5.33, "r²SCAN": -4.96, "PBEsol": -4.94}, "η_in_HSE06": 0.33}, {"nucleus": "¹⁷O", "count": 1, "place_Å": "-0.71 -1.31 1.52", "from_the_nearest_atom_with_the_most_spin_Å": 3.91, "neighbours": "1 Si at 1.62 Å and 1 As at 1.78 Å", "spin_on_each_atom": {"HSE06": 0.013, "DD-PBE0": 0.011, "r²SCAN": 0.012, "PBEsol": 0.016}, "spin_in_its_sphere_in_HSE06": {"s": 0.002, "p": 0.008}, "isotropic_a_MHz": {"HSE06": -15.1, "DD-PBE0": -14.1, "r²SCAN": -15.9, "PBEsol": -16.6}, "core's_part_of_a_in_HSE06_MHz": 1.17, "axial_b_MHz": {"HSE06": -3.2, "DD-PBE0": -3.25, "r²SCAN": -3.29, "PBEsol": -3.17}, "principal_values_in_HSE06_MHz": [-21.5, -12.9, -10.8], "axis_of_b_in_HSE06": "0.73 0.68 -0.05", "quadrupole_coupling_eQVzz/h_MHz": {"HSE06": -6.93, "DD-PBE0": -7.11, "r²SCAN": -6.73, "PBEsol": -6.54}, "η_in_HSE06": 0.32}, {"nucleus": "¹⁷O", "count": 1, "place_Å": "0.24 -1.87 -0.88", "from_the_nearest_atom_with_the_most_spin_Å": 3.42, "neighbours": "1 Si at 1.62 Å and 1 As at 1.77 Å", "spin_on_each_atom": {"HSE06": 0.008, "DD-PBE0": 0.006, "r²SCAN": 0.007, "PBEsol": 0.013}, "spin_in_its_sphere_in_HSE06": {"s": -0.001, "p": 0.001}, "isotropic_a_MHz": {"HSE06": 12.2, "DD-PBE0": 15.1, "r²SCAN": 11.6, "PBEsol": 7.78}, "core's_part_of_a_in_HSE06_MHz": 0.57, "axial_b_MHz": {"HSE06": -2.25, "DD-PBE0": -2.2, "r²SCAN": -2.37, "PBEsol": -2.4}, "principal_values_in_HSE06_MHz": [15.7, 13.2, 7.71], "axis_of_b_in_HSE06": "0.78 0.06 0.62", "quadrupole_coupling_eQVzz/h_MHz": {"HSE06": -7.34, "DD-PBE0": -7.51, "r²SCAN": -7.14, "PBEsol": -6.93}, "η_in_HSE06": 0.24}], "agreement_between_methods": {"about": "Each is against HSE06. The overlap is 1 − Σ|s − s′|/Σ(|s| + |s′|) over all atoms, and is 1 where their spins are the same. The counts and the mean are over the shells above that have a principal value of 5 MHz or more in HSE06, and the mean is of the changes' sizes, in the principal value whose axis lies nearest to that of HSE06's largest.", "DD-PBE0": {"overlap_of_the_atoms'_spins": 0.99, "shells_with_the_same_sign_of_a": "8 of 8", "same_strongest_shell": true, "mean_change_in_the_largest_principal_value_percent": 4}, "r²SCAN": {"overlap_of_the_atoms'_spins": 0.99, "shells_with_the_same_sign_of_a": "8 of 8", "same_strongest_shell": true, "mean_change_in_the_largest_principal_value_percent": 3}, "PBEsol": {"overlap_of_the_atoms'_spins": 0.96, "shells_with_the_same_sign_of_a": "8 of 8", "same_strongest_shell": true, "mean_change_in_the_largest_principal_value_percent": 7}}, "host_crystal": {"space_group": "P3_221", "primitive_cell_Å": ["4.9192 0.0000 0.0000", "-2.4596 4.2602 0.0000", "0.0000 0.0000 5.4160"], "supercell_matrix": [[-2, 1, 0], [-2, -3, 0], [2, 1, 2]], "nearest_image_Å": 13}, "run_times": ["a rough start in PBEsol or PBEsol+U, an HSE06 relaxation, and the couplings in HSE06 and then in the three other methods, in VASP (143 atoms): 4,173 s on 16 vCPUs (AMD EPYC)."]}